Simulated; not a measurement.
{"formula": "Sn6As2Te3S", "space_group": "C2/m", "property": "orbital make-up of the electronic states", "method": {"name": "r²SCAN+rVV10, with Löwdin's projections of the states", "program": "our DFT code", "known_error": "In our tests on 61 crystals, our DFT code and VASP agreed within 0.05 eV on a centre and 1 point on a share nine times in ten, but another choice of orbitals often changes a share by 10 to 60% of itself, and typically moves a centre by 0.1 eV, or by 0.3 for an early metal's d and 0.7 for a metal's p."}, "notes": ["Our DFT code projects the states on free atoms' orbitals, made orthogonal by Löwdin's method, and our own script averages over energy, so counts and shares are approximate.", "A shell's centre is the mean energy of the middle 80% of its filled states, over all its element's atoms, and its marks are the means around their 10% and 90% points. Its count includes its share of the bonds, so a formally empty shell has one too.", "Energies are from the Fermi level, and states are counted down to −17 eV. A shell may have gaps between its marks, so its centre is a mean and needn't be a level. Weight in a distant band can pull a mark far out, and the centre too.", "Densities of states are of both spins, and are converged to about 5%, except beside narrow peaks and in dips. Those at the Fermi level are averaged over about 0.1 eV, so beside a steep edge they take in its tail.", "The rest of the states lies in shells that aren't named, such as most elements' outer s, or in no orbital, as between the atoms.", "These states are calculated without spin–orbit coupling, which would split Sn 5p and Te 5p."], "structure": {"cell": {"a": 18.697, "b": 4.213, "c": 8.554, "beta": 103.74}, "sites": [["Sn", "4i", 0.1632, 0, 0.5999], ["Sn", "4i", 0.1731, 0, 0.0662], ["Sn", "4i", 0.4931, 0, 0.2642], ["As", "4i", 0.3342, 0, 0.1663], ["Te", "2a", 0, 0, 0], ["Te", "4i", 0.3323, 0, 0.6659], ["S", "2c", 0, 0, 0.5]], "relaxed_in": "r²SCAN+rVV10", "starting_structure": "a calculated one from the Alexandria database"}, "values": {"filled_shells": {"Sn 5s": {"electrons_per_atom": 1.8, "centre_eV": -6.31, "lower_mark_eV": -9.9, "upper_mark_eV": -1.1}, "Sn 5p": {"electrons_per_atom": 2.0, "centre_eV": null, "lower_mark_eV": null, "upper_mark_eV": -1.0}, "As 4s": {"electrons_per_atom": 1.7, "centre_eV": -10.77, "lower_mark_eV": -12.3, "upper_mark_eV": -5.2}, "As 4p": {"electrons_per_atom": 3.6, "centre_eV": -3.18, "lower_mark_eV": -7.4, "upper_mark_eV": -0.7}, "Te 5s": {"electrons_per_atom": 1.8, "centre_eV": -11.46, "lower_mark_eV": -12.5, "upper_mark_eV": -7.2}, "Te 5p": {"electrons_per_atom": 4.3, "centre_eV": -3.03, "lower_mark_eV": -6.6, "upper_mark_eV": -0.9}, "S 3p": {"electrons_per_atom": 4.6, "centre_eV": -3.58, "lower_mark_eV": -6.7, "upper_mark_eV": -1.3}}, "states_at_the_fermi_level_per_eV_per_atom": 0.42, "mean_states_per_eV_per_atom_in_ranges_from_the_fermi_level": {"−1.5 to 0 eV": 0.44, "−0.3 to 0 eV": 0.44, "0 to 0.3 eV": 0.35, "0 to 1.5 eV": 0.27}, "shares_at_the_fermi_level_percent": {"Te 5p": 24, "Sn 5p": 23, "As 4p": 22, "Sn 5s": 22, "S 3p": 4, "Te 5s": 1, "As 4s": 1, "the rest": 3}, "states_at_the_fermi_level_per_eV_per_atom_of_its_element": {"Sn 5s": 0.18, "Sn 5p": 0.19, "As 4s": 0.028, "As 4p": 0.55, "Te 5s": 0.02, "Te 5p": 0.4, "S 3p": 0.18}}, "ground_state": {"method": "r²SCAN+rVV10", "program": "our DFT code", "energy_above_hull_meV_per_atom": 55, "magnetic_order": "none"}, "notes_on_the_results": {"notes": ["Part of Sn 5p lies far down, among the s bands, which pull its lower mark down to −11.6 eV, and can pull its centre too, which comes out at −4.13 eV, so neither is given as a value.", "Within 1.5 eV of the Fermi level the density of states, per eV and atom and averaged over about 0.1 eV, is highest (0.66) at the upper end of that range. Within 1.5 eV of the Fermi level it is lowest (0.029) at +0.75 eV."]}, "run_times": {"this_property": ["Our DFT code, r²SCAN+rVV10 single point with density of states (12 atoms, 405 k-points, 2,048-point k-mesh for the density of states): 2.6 min on 16 vCPUs (Intel Xeon)."]}}